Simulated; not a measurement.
{"formula": "Ba7B4Se13", "space_group": "C2/c", "property": "relaxed structure and formation energy", "method": {"name": "r²SCAN+rVV10", "program": "dft"}, "notes": ["A learned potential took the relaxation's first steps, and DFT finished it. No distortion of lower symmetry was looked for, except any that an order of spins or orbitals brings, so the crystal may be unstable against one.", "The hull is built from a list of measured and predicted phases of these elements, in the same method. Most of those were relaxed by a learned potential and then loosely by DFT, which in a few left the potential's cell as it was.", "A label such as Ba1 counts that element's sites, in the structure's order.", "The formation energy is relative to bcc Ba, α-rhombohedral B and trigonal Se.", "Our list of phases has no other structure of this formula, so none was compared.", "The gap in r²SCAN+rVV10 is typically 20 to 30% too narrow, by our tests."], "structure": {"cell": {"a": 10.5, "b": 25.007, "c": 10.506, "beta": 90.13}, "sites": [["Ba", "4e", 0, 0.0035, 0.25], ["Ba", "4e", 0, 0.5063, 0.25], ["Ba", "4e", 0, 0.8329, 0.25], ["Ba", "8f", 0.1066, 0.3282, 0.0291], ["Ba", "8f", 0.2211, 0.1739, 0.3567], ["B", "8f", 0.0996, 0.1162, 0.0683], ["B", "8f", 0.1795, 0.3879, 0.3503], ["Se", "4e", 0, 0.7055, 0.25], ["Se", "8f", 0.0502, 0.0805, 0.5008], ["Se", "8f", 0.0968, 0.1954, 0.0627], ["Se", "8f", 0.0976, 0.4255, 0.4906], ["Se", "8f", 0.1861, 0.3083, 0.346], ["Se", "8f", 0.2401, 0.0784, 0.1502], ["Se", "8f", 0.2451, 0.424, 0.2]], "relaxed_in": "r²SCAN+rVV10", "before_relaxation": {"source": "a measured one from the Crystallography Open Database", "space_group": "C2/c", "cell": {"a": 10.513, "b": 25.021, "c": 10.513, "beta": 90.1}, "sites": [["Ba", "4e", 0, 0.003, 0.25], ["Ba", "4e", 0, 0.5068, 0.25], ["Ba", "4e", 0, 0.8324, 0.25], ["Ba", "8f", 0.1064, 0.3282, 0.0287], ["Ba", "8f", 0.2213, 0.1741, 0.3566], ["B", "8f", 0.0994, 0.1164, 0.0686], ["B", "8f", 0.1795, 0.388, 0.3509], ["Se", "4e", 0, 0.7052, 0.25], ["Se", "8f", 0.0501, 0.0807, 0.5007], ["Se", "8f", 0.097, 0.1954, 0.0625], ["Se", "8f", 0.0977, 0.4254, 0.4899], ["Se", "8f", 0.1862, 0.3085, 0.3462], ["Se", "8f", 0.2392, 0.0785, 0.1503], ["Se", "8f", 0.245, 0.4238, 0.1999]]}}, "values": {"formation_energy_eV_per_atom": -1.538, "energy_above_hull_meV_per_atom": 0, "cohesive_energy_eV_per_atom": 4.7, "band_gap_eV": 2.33, "gap_is_direct": false, "least_direct_gap_eV": 2.38, "density_g_per_cm3": 4.89, "volume_Å3_per_atom": 28.74, "magnetic_order": "none", "dimensions_of_bonding": 3, "is_polar": false, "nearest_neighbours_Å": {"B–Se": 1.95, "Ba–Se": 3.19}, "neighbours": {"Ba1, Ba4 and Ba5": "8 Se at 3.23 to 3.52 Å", "Ba2": "8 Se at 3.34 to 3.43 Å [BaSe₈ square antiprism]", "Ba3": "9 Se at 3.19 to 3.55 Å", "B1 and B2": "3 Se at 1.95 to 1.99 Å", "Se1": "5 Ba (1 at 3.19, 2 at 3.24 and 2 at 3.25 Å)", "Se2, Se4, Se6 and Se7": "1 B at 1.95 Å and 4 Ba at 3.23 to 3.55 Å", "Se3 and Se5": "1 B at 1.98 to 1.99 Å and 5 Ba at 3.30 to 3.51 Å"}, "shortest_distances_of_other_pairs_Å": {"Ba–B": 3.54}, "lowest_mixture_of_other_formulas": [{"formula": "BaB2Se4", "space_group": "Cc", "share_of_atoms": 0.583, "formation_energy_eV_per_atom": -0.868, "structure_is_by_analogy": true}, {"formula": "BaSe", "space_group": "Fm-3m", "share_of_atoms": 0.417, "formation_energy_eV_per_atom": -2.395, "structure_is_from": "the Materials Project"}], "energy_above_that_mixture_meV_per_atom": -34}, "measured": ["Measured at an unlisted temperature: a = 10.513 Å, b = 25.021 Å, c = 10.513 Å and β = 90.10° (Hammerschmidt et al., Zeitschrift für anorganische und allgemeine Chemie, 2001; COD 1511500). The relaxed volume is 0.2% smaller. In the measured cell, the relaxed fractional coordinates put every atom within 0.02 Å of its measured place.", "Measured: volume 28.81 Å³/atom (diffraction)."], "notes_on_the_results": {"notes": ["Through its 8 to 9 Se, each Ba shares faces with 0 to 5 Ba, edges with 4 to 10 Ba and 2 to 4 B, and corners with 4 to 8 Ba and 0 to 4 B. Through its 3 Se, each B shares edges with 5 Ba, and corners with 3 Ba.", "The relaxed crystal is itself among the listed phases, one from the Materials Project, and the Materials Project or the COD lists a sample in its space group.", "No moments survive from a start with parallel spins.", "The band gap is indirect, from a point near k = (0.11, 0, 0) to a point near k = (0.33, 1, 0). At their nearest, the two edges' k-points lie 0.28 Å⁻¹ apart. The least direct gap lies at a point near k = (0.2, 0.9, 0.09). Here k is in the reciprocal axes of the conventional cell."], "on_the_method": {"known_error": "On compounds with a large volume per atom in our tests, it missed measured formation enthalpies by 0.06 eV per atom and volumes by 1.7% on average. Its competing phases and elements may have used any of our builds. Put on one zero, their energies agreed within 0.13 meV per atom in nine of ten, but about one magnetic run in fifty ended in another state."}}, "run_times": {"relaxation_and_ground_state": ["The learned potential PET-MAD, first guess at the structure, which DFT may not use (48 atoms): 14 s on 4 vCPUs (AMD EPYC).", "r²SCAN+rVV10 single point, 2 runs (48 atoms): 30 s (12 k-points, spin-polarised) and 34 s (36 k-points) on 16 vCPUs (AMD EPYC).", "r²SCAN+rVV10 relaxation (48 atoms, 12 k-points, 6 steps): 32 s on 16 vCPUs (AMD EPYC).", "r²SCAN+rVV10 single point with band energies, 4 runs (48 atoms, 12 k-points): from 35 s (bands at 15 k-points) to 62 s (bands at 31 k-points) on 16 vCPUs (AMD EPYC), summing to 3.4 min.", "Together these used 80 vCPU-minutes."]}}